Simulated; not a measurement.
{"formula": "Ir2Te3", "space_group": "R-3c", "property": "Bader charges", "method": {"name": "r²SCAN, with Bader's analysis of the density", "program": "our DFT code", "known_error": "In our tests on over 100 crystals, our DFT code's and VASP's mean charges of an element differed by 0.01 e in the median, and by about 0.3 e at most, in perchlorates, where our DFT code's match a calculation with all the electrons."}, "notes": ["A Bader charge is not an oxidation state: in a salt it's usually smaller, and in an alloy it also counts how the atoms share the space.", "Our own script averages the atoms' charges, and gives any maximum of the density on a bond between two like atoms of a non-metal or metalloid to those atoms.", "Electrons between the atoms, as in an electride, count as an atom's unless the density has a maximum there.", "The values leave out spin–orbit coupling."], "caution": "The crystal's structure or ground state is in some doubt; see the notes after the results.", "structure": {"cell": {"a": 6.757, "c": 17.682}, "sites": [["Ir", "12c", 0, 0, 0.1478], ["Te", "18e", 0.2965, 0, 0.25]], "relaxed_in": "r²SCAN", "starting_structure": "a calculated one from the Open Quantum Materials Database"}, "values": {"mean_charges_e": {"Ir": -0.34, "Te": 0.23}, "mean_basin_volumes_Å3": {"Ir": 20.7, "Te": 25.1}}, "ground_state": {"method": "r²SCAN", "program": "our DFT code", "energy_above_hull_meV_per_atom": 55, "magnetic_order": "none"}, "notes_on_the_results": {"notes": ["The remaining notes are on the crystal's structure and ground state.", "Another structure of this formula, one built by analogy with a form of Ir₂S₃, in space group Pbcn, lies 7 meV per atom below the crystal.", "The ground state's bands, in r²SCAN, touch or overlap only slightly, and that functional can close a real gap.", "Spin–orbit coupling takes the ground state's density of states at the Fermi level from 0.05 to 0.08 per eV per atom."]}, "run_times": {"this_property": ["Our DFT code, r²SCAN single point with Bader charges (10 atoms, 432 k-points): 40 s on 4 vCPUs (Intel Xeon)."]}}